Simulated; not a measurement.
{"series": "Core levels of the products of the adsorption of the halogens on bare RuAl(110)", "what_changes": "the halogen", "about": "These values are gathered from the members' own records, and the series may have further members that aren't given here. A pair of members is compared in the methods that have both. The methods disagree on it if two put it in opposite orders, each by more than any stated margin, and it's otherwise too close to tell if one is within that margin. Signs are counted likewise. A percentage is null where the mean size is within the margin. Agreement between methods doesn't show that they're right.", "quantities": [{"quantity": "shift of the named atom's line from the free molecule's, in eV", "methods_and_checks": ["Plane-wave PAW DFT in VASP 6.6.1, as the difference of total energies with and without a core hole, corrected on a surface for the hole's periodic images. Each functional takes the same structure, which r²SCAN+rVV10 in our DFT code relaxed, mostly from a learned potential's proposal. Each element's binding energies are tied to one measured line, so the functionals' agreement on their size shows little, and it's their changes between members that test them. The runs have a frozen core, and on our test molecules r²SCAN's 2p shifts of Al, Si, P and S were on average 6 to 7% larger than all-electron PySCF's, by up to 0.6 eV, and some metals' were off by as large a share or more. A small shift whose initial- and final-state parts nearly cancel can be off by a larger one. A member with unlike atoms of an element gives the sort that its note names. Unless the quantity names an element, that atom can be of another element from one member to the next, as the one that binds comes first. Outside metals each face has its own zero, its vacuum level, so a change of binding energy between faces includes that of their potentials, and spectra wouldn't show it as it stands. Members can differ in their site and coverage, and their own records have the known errors."], "members": [{"member": "F2", "note": "1s of F, bonded to Al and Ru of the surface; counted from free F2's F bonded to F; its sort is unchecked against measurements", "r²SCAN": -7.77, "RPBE": -7.92, "PBEsol": -7.77}, {"member": "Cl2", "note": "2p3/2 of Cl, bonded to Al and 2 Ru of the surface; counted from free Cl2's Cl bonded to Cl; its sort is unchecked against measurements", "r²SCAN": -4.24, "RPBE": -4.28, "PBEsol": -4.08}, {"member": "Br2", "note": "3d5/2 of Br, bonded to 2 Ru of the surface; counted from free Br2's Br bonded to Br; its sort is unchecked against measurements", "r²SCAN": -3.73, "RPBE": -3.72, "PBEsol": -3.56}], "agreement": {"margin": 0.1, "all methods": {"on_each_member's_sign": {"agree": 3, "disagree": 0}, "on_each_pair's_order": {"agree": 3, "disagree": 0}}, "RPBE against r²SCAN": {"on_each_member's_sign": {"agree": 3, "disagree": 0}, "on_each_pair's_order": {"agree": 3, "disagree": 0}, "mean_difference": -0.06, "mean_absolute_difference_as_percent_of_the_mean_size": 1.3, "mean_absolute_difference_in_changes_between_members_as_percent_of_their_mean_size": 4.0}, "PBEsol against r²SCAN": {"on_each_member's_sign": {"agree": 3, "disagree": 0}, "on_each_pair's_order": {"agree": 3, "disagree": 0}, "mean_difference": 0.11, "mean_absolute_difference_as_percent_of_the_mean_size": 2.1, "mean_absolute_difference_in_changes_between_members_as_percent_of_their_mean_size": 4.2}}}, {"quantity": "shift from the substrate's own line, of a surface atom that the species has changed, in eV", "methods_and_checks": ["Plane-wave PAW DFT in VASP 6.6.1, as the difference of total energies with and without a core hole, corrected on a surface for the hole's periodic images. Each functional takes the same structure, which r²SCAN+rVV10 in our DFT code relaxed, mostly from a learned potential's proposal. Each element's binding energies are tied to one measured line, so the functionals' agreement on their size shows little, and it's their changes between members that test them. The runs have a frozen core, and on our test molecules r²SCAN's 2p shifts of Al, Si, P and S were on average 6 to 7% larger than all-electron PySCF's, by up to 0.6 eV, and some metals' were off by as large a share or more. A small shift whose initial- and final-state parts nearly cancel can be off by a larger one. A member with unlike atoms of an element gives the sort that its note names. Unless the quantity names an element, that atom can be of another element from one member to the next, as the one that binds comes first. Outside metals each face has its own zero, its vacuum level, so a change of binding energy between faces includes that of their potentials, and spectra wouldn't show it as it stands. Members can differ in their site and coverage, and their own records have the known errors."], "members": [{"member": "F2", "note": "3d5/2 of surface Ru bonded to 6 Al and 4 Ru, and to F of the species; its sort is unchecked against measurements", "r²SCAN": -0.12, "RPBE": -0.14, "PBEsol": -0.11}, {"member": "Cl2", "note": "3d5/2 of surface Ru bonded to 6 Al and 4 Ru, and to Cl of the species; its sort is unchecked against measurements", "r²SCAN": -0.01, "RPBE": -0.02, "PBEsol": 0.0}, {"member": "Br2", "note": "3d5/2 of surface Ru bonded to 6 Al and 4 Ru, and to Br of the species; its sort is unchecked against measurements", "r²SCAN": 0.08, "RPBE": 0.06, "PBEsol": 0.08}], "agreement": {"margin": 0.1, "all methods": {"on_each_member's_sign": {"agree": 1, "disagree": 0, "too_close_to_tell": 2}, "on_each_pair's_order": {"agree": 2, "disagree": 0, "too_close_to_tell": 1}}, "RPBE against r²SCAN": {"on_each_member's_sign": {"agree": 1, "disagree": 0, "too_close_to_tell": 2}, "on_each_pair's_order": {"agree": 2, "disagree": 0, "too_close_to_tell": 1}, "mean_difference": -0.0167, "mean_absolute_difference_as_percent_of_the_mean_size": null, "mean_absolute_difference_in_changes_between_members_as_percent_of_their_mean_size": 5.0}, "PBEsol against r²SCAN": {"on_each_member's_sign": {"agree": 1, "disagree": 0, "too_close_to_tell": 2}, "on_each_pair's_order": {"agree": 2, "disagree": 0, "too_close_to_tell": 1}, "mean_difference": 0.00667, "mean_absolute_difference_as_percent_of_the_mean_size": null, "mean_absolute_difference_in_changes_between_members_as_percent_of_their_mean_size": 5.0}}}]}